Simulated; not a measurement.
{"material": "amorphous Zr₀.₇P₀.₃O₁.₈₄N₀.₂ on 4H-SiC", "family": "amorphous insulators on GaN and silicon carbide", "design": {"channel": "4H-SiC", "host": "Zr", "guest": "P", "share": 0.3, "nitrogen": 0.1}, "what": "one cell of amorphous Zr₀.₇P₀.₃O₁.₈₄N₀.₂", "formula": "Zr23N6O62P10", "method": "Quenched from the melt with the learned potential PET-MAD, which also gave the vibrations, and relaxed with its cell in r²SCAN (our DFT code). The gap with vibrations is from one snapshot, so its difference from the gap at rest is noisy. A gap is at Γ. It passes over one filled level for every 20 anions, and up to as many empty ones that are spread over fewer than ten atoms. The optical permittivity is from r²SCAN in VASP.", "check_against_measurements": {"summary": "Barriers for holes were compared with 18 photoemission values from three groups, mostly of simple oxides on GaN. A change of insulator within one group's values was 0.63 eV off, against 1.03 eV for predicting no change, but among the metal oxides alone it was hardly better than predicting no change. Barriers for electrons failed the same check (1.6 eV off, no better than no change), and oxynitrides, the interface's own dipole and the other properties are unchecked.", "properties": {"barrier for holes": {"bar": "missed, with an error in a change of 0.63 eV, where 0.5 was allowed and predicting no change gives 1.03", "least_change_taken_as_resolved": "0.65 eV"}}, "failed": {"barrier for electrons": "an error in a change of 1.63 eV, against a bar of 0.50 and 1.60 for predicting no change"}}, "known_limit": "Against 12 measured cases on GaN and SiC, ten of this method's conduction edges were within about 0.8 eV, as often high as low. MgO's was about 3 eV too low, and that of an oxide of Al and Ti 1.5 eV too high. So a change in the barrier for electrons between insulators was no better than predicting none.", "caveats": ["By our own rule, a cell is partly crystallised if its cations' strongest Bragg peak is over half a perfect crystal's. Glassy ones have 0.15 to 0.4 of it, and some lie between.", "The hybrid's gaps of these glasses can miss those of real films by about 2 eV either way. Silica's is 9.9 eV against a measured 8.9 (Afanas'ev and Stesmans, 2000), and MgO's barriers on GaN are 2.3 eV for holes and 0.1 for electrons, against a measured 1.2 and 2.8 (Supardan and colleagues, 2019)."], "quench_ps": 13.8, "partly_crystallised": false, "density_g_cm3": 3.92, "optical_permittivity_zz": 3.506, "gap_ev": {"r2scan": 4.118, "hse06": 5.081, "dielectric_dependent_pbe0": 6.154, "dielectric_dependent_pbe0_with_vibrations": 6.185}, "cations": {"P": {"anions_around": 4.0, "median_bond_angstrom": 1.548}, "Zr": {"anions_around": 6.0, "median_bond_angstrom": 2.12}}, "largest_force_left_ev_angstrom": 0.185, "structure_from_learned_potential": {"lattice_angstrom": [[11.386, 0.0, 0.0], [0.0, 11.386, 0.0], [0.0, 0.0, 11.386]], "sites_fractional": [["O", 0.4113, 0.1387, 0.759], ["P", 0.3801, 0.8807, 0.2858], ["Zr", 0.5009, 0.4335, 0.5595], ["O", 0.9998, 0.835, 0.6879], ["P", 0.2508, 0.826, 0.5011], ["O", 0.9069, 0.6615, 0.1131], ["O", 0.9304, 0.3779, 0.3995], ["P", 0.6578, 0.322, 0.3452], ["O", 0.6843, 0.3779, 0.2247], ["O", 0.8546, 0.8522, 0.3074], ["Zr", 0.1468, 0.2225, 0.2376], ["O", 0.361, 0.1627, 0.9835], ["O", 0.9301, 0.6877, 0.5343], ["O", 0.7899, 0.9638, 0.8658], ["O", 0.2376, 0.9578, 0.5447], ["Zr", 0.2565, 0.5166, 0.3306], ["O", 0.767, 0.4674, 0.7964], ["O", 0.0947, 0.6395, 0.6765], ["Zr", 0.4564, 0.725, 0.7177], ["O", 0.178, 0.1047, 0.0957], ["N", 0.7679, 0.2267, 0.3619], ["Zr", 0.6936, 0.0075, 0.0057], ["N", 0.1679, 0.2097, 0.8786], ["O", 0.0675, 0.817, 0.1814], ["N", 0.6258, 0.0453, 0.6177], ["O", 0.9711, 0.1972, 0.2897], ["O", 0.8236, 0.6036, 0.3351], ["O", 0.0902, 0.5442, 0.9653], ["O", 0.0924, 0.3193, 0.1086], ["O", 0.3172, 0.913, 0.1737], ["Zr", 0.9697, 0.5459, 0.417], ["Zr", 0.3, 0.5819, 0.9654], ["Zr", 0.1764, 0.8893, 0.0608], ["O", 0.1968, 0.0997, 0.3756], ["O", 0.3584, 0.5192, 0.4944], ["O", 0.2404, 0.3465, 0.31], ["O", 0.3594, 0.379, 0.6602], ["Zr", 0.5913, 0.1845, 0.729], ["O", 0.8644, 0.3852, 0.1001], ["Zr", 0.59, 0.7327, 0.0192], ["O", 0.2414, 0.9983, 0.9209], ["O", 0.2488, 0.5532, 0.1528], ["O", 0.6217, 0.643, 0.1918], ["O", 0.7689, 0.8486, 0.594], ["Zr", 0.0895, 0.6416, 0.1164], ["P", 0.2299, 0.1278, 0.9697], ["N", 0.2141, 0.7351, 0.0082], ["O", 0.3776, 0.1201, 0.5048], ["Zr", 0.3378, 0.2952, 0.8133], ["P", 0.8372, 0.3584, 0.7648], ["O", 0.0794, 0.5809, 0.2903], ["Zr", 0.5479, 0.0917, 0.4497], ["Zr", 0.234, 0.5131, 0.6388], ["O", 0.3987, 0.8564, 0.8086], ["Zr", 0.433, 0.0046, 0.8848], ["O", 0.472, 0.5893, 0.9919], ["O", 0.9505, 0.1895, 0.5114], ["Zr", 0.8058, 0.2279, 0.1564], ["O", 0.3112, 0.7529, 0.5931], ["O", 0.5526, 0.238, 0.3372], ["N", 0.2972, 0.8094, 0.3738], ["O", 0.7375, 0.8298, 0.0638], ["O", 0.9061, 0.37, 0.6492], ["Zr", 0.091, 0.3736, 0.9447], ["P", 0.6511, 0.9156, 0.5722], ["O", 0.5517, 0.5509, 0.6784], ["O", 0.9871, 0.0974, 0.7498], ["P", 0.9039, 0.2454, 0.4014], ["O", 0.4776, 0.7855, 0.2417], ["Zr", 0.7624, 0.7732, 0.4222], ["P", 0.5313, 0.6631, 0.2909], ["O", 0.437, 0.5719, 0.2924], ["P", 0.2489, 0.0919, 0.4979], ["Zr", 0.786, 0.5363, 0.1481], ["Zr", 0.8963, 0.8633, 0.1397], ["O", 0.5931, 0.0766, 0.8734], ["O", 0.4417, 0.9872, 0.3331], ["O", 0.1161, 0.7841, 0.5046], ["O", 0.2764, 0.4068, 0.9398], ["Zr", 0.5999, 0.5123, 0.8558], ["O", 0.7551, 0.2524, 0.7613], ["O", 0.589, 0.703, 0.8439], ["Zr", 0.0422, 0.24, 0.6766], ["O", 0.5552, 0.8292, 0.6184], ["N", 0.6454, 0.9272, 0.4308], ["O", 0.6996, 0.5712, 0.9993], ["O", 0.0084, 0.9115, 0.979], ["P", 0.0342, 0.7347, 0.6094], ["O", 0.1486, 0.381, 0.7307], ["O", 0.1368, 0.5065, 0.4873], ["O", 0.3267, 0.6, 0.7783], ["O", 0.5197, 0.3528, 0.8345], ["O", 0.6399, 0.4203, 0.434], ["O", 0.5511, 0.2625, 0.5747], ["O", 0.5333, 0.9079, 0.0102], ["Zr", 0.948, 0.9483, 0.8194], ["O", 0.1813, 0.1647, 0.5873], ["O", 0.8455, 0.0399, 0.1183], ["O", 0.9374, 0.3264, 0.8529], ["O", 0.596, 0.6825, 0.4053], ["O", 0.6757, 0.1767, 0.0685]]}, "structure_after_r2scan": {"lattice_angstrom": [[11.548, -0.06, -0.376], [-0.06, 11.057, -0.104], [-0.376, -0.104, 11.572]], "sites_fractional": [["O", 0.4045, 0.1435, 0.7572], ["P", 0.3695, 0.8664, 0.2933], ["Zr", 0.5018, 0.4215, 0.5472], ["O", 0.0136, 0.8399, 0.69], ["P", 0.2485, 0.811, 0.4937], ["O", 0.8965, 0.6561, 0.1056], ["O", 0.9582, 0.387, 0.4331], ["P", 0.6722, 0.3175, 0.356], ["O", 0.6796, 0.3774, 0.2382], ["O", 0.8187, 0.8466, 0.2808], ["Zr", 0.1538, 0.2214, 0.2349], ["O", 0.3575, 0.1697, 0.9762], ["O", 0.9192, 0.7167, 0.5169], ["O", 0.7875, 0.0405, 0.8814], ["O", 0.266, 0.9468, 0.5327], ["Zr", 0.2627, 0.5278, 0.3178], ["O", 0.8104, 0.5033, 0.7849], ["O", 0.0772, 0.6256, 0.641], ["Zr", 0.4614, 0.7101, 0.7082], ["O", 0.1785, 0.1117, 0.08], ["N", 0.7923, 0.2375, 0.3657], ["Zr", 0.6863, 0.0174, 0.0107], ["N", 0.1652, 0.2079, 0.8635], ["O", 0.0596, 0.8218, 0.1769], ["N", 0.5998, 0.0312, 0.648], ["O", 0.9859, 0.2143, 0.2958], ["O", 0.8309, 0.5919, 0.3267], ["O", 0.081, 0.5437, 0.9543], ["O", 0.0891, 0.3258, 0.1134], ["O", 0.3017, 0.9206, 0.1915], ["Zr", 0.9855, 0.5624, 0.4108], ["Zr", 0.2847, 0.5979, 0.9533], ["Zr", 0.157, 0.9002, 0.0592], ["O", 0.1907, 0.0948, 0.3768], ["O", 0.3707, 0.5204, 0.484], ["O", 0.2514, 0.3475, 0.3023], ["O", 0.3632, 0.376, 0.6471], ["Zr", 0.5833, 0.1881, 0.7482], ["O", 0.8571, 0.3797, 0.1112], ["Zr", 0.5852, 0.7257, 0.0097], ["O", 0.2409, 0.9918, 0.9176], ["O", 0.2395, 0.5598, 0.144], ["O", 0.6201, 0.6508, 0.1847], ["O", 0.7749, 0.8799, 0.69], ["Zr", 0.0799, 0.6407, 0.1063], ["P", 0.2303, 0.1283, 0.958], ["N", 0.1922, 0.7449, 0.0018], ["O", 0.375, 0.1347, 0.4983], ["Zr", 0.3322, 0.3045, 0.8039], ["P", 0.8479, 0.3713, 0.7708], ["O", 0.0753, 0.581, 0.2762], ["Zr", 0.5461, 0.0844, 0.4765], ["Zr", 0.2423, 0.5123, 0.6207], ["O", 0.4138, 0.8573, 0.782], ["Zr", 0.4243, 0.0018, 0.8808], ["O", 0.4351, 0.6475, 0.0176], ["O", 0.9705, 0.1788, 0.5095], ["Zr", 0.8108, 0.2201, 0.1742], ["O", 0.3032, 0.7318, 0.5871], ["O", 0.5776, 0.2172, 0.3554], ["N", 0.2885, 0.7797, 0.3688], ["O", 0.7393, 0.8339, 0.0306], ["O", 0.8975, 0.338, 0.6566], ["Zr", 0.0981, 0.3687, 0.9526], ["P", 0.6644, 0.9089, 0.6138], ["O", 0.5608, 0.5354, 0.6676], ["O", 0.9783, 0.0863, 0.7451], ["P", 0.9262, 0.2536, 0.4096], ["O", 0.4606, 0.7777, 0.2364], ["Zr", 0.7622, 0.7753, 0.4108], ["P", 0.5303, 0.6601, 0.2777], ["O", 0.4459, 0.557, 0.2804], ["P", 0.2519, 0.0879, 0.4966], ["Zr", 0.7797, 0.5297, 0.1526], ["Zr", 0.8901, 0.8596, 0.126], ["O", 0.573, 0.0982, 0.8961], ["O", 0.444, 0.9563, 0.3663], ["O", 0.1114, 0.7922, 0.4986], ["O", 0.2739, 0.412, 0.9363], ["Zr", 0.6362, 0.4915, 0.8335], ["O", 0.7299, 0.3061, 0.7894], ["O", 0.5816, 0.674, 0.8417], ["Zr", 0.05, 0.2239, 0.6784], ["O", 0.5823, 0.7961, 0.6215], ["N", 0.6865, 0.927, 0.478], ["O", 0.6791, 0.5471, 0.9993], ["O", 0.9864, 0.9057, 0.9701], ["P", 0.0297, 0.7449, 0.6011], ["O", 0.1588, 0.378, 0.7096], ["O", 0.1576, 0.5205, 0.4633], ["O", 0.326, 0.5963, 0.772], ["O", 0.514, 0.3569, 0.832], ["O", 0.6518, 0.4131, 0.4483], ["O", 0.558, 0.2481, 0.5818], ["O", 0.5281, 0.9057, 0.0012], ["Zr", 0.9065, 0.9484, 0.811], ["O", 0.1871, 0.144, 0.5933], ["O", 0.8531, 0.0434, 0.124], ["O", 0.9405, 0.3299, 0.8626], ["O", 0.5991, 0.688, 0.3917], ["O", 0.6643, 0.1655, 0.1074]]}, "run_times": ["r²SCAN and HSE06 on the channel's crystal in our DFT code (8 atoms): 8 s on 16 vCPUs (Intel Xeon).", "melt, quench and vibrations of the glass with PET-MAD, 6 runs (101 atoms): 895 to 1,616 s each on 4 vCPUs (AMD EPYC, Intel Xeon).", "r²SCAN relaxation of the glass in our DFT code, 6 runs (101 atoms): 253 to 1,035 s each on 16 vCPUs (Intel Xeon).", "levels of the glass in our DFT code, once with HSE06 and twice with dielectric-dependent PBE0, 6 runs (101 atoms): 325 to 473 s each on 16 vCPUs (Intel Xeon).", "melt and quench of the insulator on the channel with PET-MAD, 10 runs (280 atoms): 1,413 to 1,715 s each on 16 vCPUs (AMD EPYC).", "r²SCAN relaxation of the stack in our DFT code, 10 runs (376 atoms): 266 to 658 s each on 16 vCPUs (Intel Xeon)."]}